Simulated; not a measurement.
{"formula": "Mg14CoFeO16", "space_group": "Pmmm", "property": "orbital make-up of the electronic states", "method": {"name": "r²SCAN+U (U = 2.3 eV on Co and 2.5 eV on Fe), with Löwdin's projections of the states", "program": "our DFT code", "known_error": "In our tests on eleven compounds of Cr to Ni, VASP's U, which acts on other orbitals than our DFT code's, gave the d states 1 to 9 points more of the valence edge, in one made the lowest empty state another band's, and moved the d states' centre up by up to 0.4 eV and the anion's p down by up to 0.6 in the five where those were compared, while another choice of orbitals often changes a share by 10 to 60% of itself."}, "notes": ["Our DFT code projects the states on free atoms' orbitals, made orthogonal by Löwdin's method, and our own script averages over energy, so counts and shares are approximate.", "A shell's centre is the mean energy of the middle 80% of its filled states, over all its element's atoms, and its marks are the means around their 10% and 90% points. Its count includes its share of the bonds, so a formally empty shell has one too.", "What a shell has below the lowest energy that is counted, as in the 2s bands of N, O and F, is left out, so its count can be short.", "Energies are from the valence-band top, and states are counted down to −12 eV. A shell may have gaps between its marks, so its centre is a mean and needn't be a level. Weight in a distant band can pull a mark far out, and the centre too.", "The U lowers the filled states of the shell that it acts on and raises the empty ones, so these figures depend on its size.", "The shares of the highest filled and the lowest empty state are means over any states that are degenerate with them. Those within 0.3 eV can differ, since a flatter band nearby can outweigh that state.", "The rest of the states lies in shells that aren't named, such as most elements' outer s, or in no orbital, as between the atoms. Most metals' empty p shells aren't projected on, so their neighbours' counts and shares take in part of that weight.", "The remaining notes are on the crystal's structure and ground state.", "In our tests on oxides, the gap in r²SCAN with a U missed measured ones by 0.5 eV on average, and was about as often too wide as too narrow.", "r²SCAN+U can choose the wrong magnetic order, or give one to a crystal that really has none."], "caution": "The crystal's structure or ground state is in some doubt; see the notes after the results.", "structure": {"cell": {"a": 4.204, "b": 8.45, "c": 8.452}, "sites": [["Mg", "1a", 0, 0, 0], ["Mg", "1e", 0, 0.5, 0], ["Mg", "2o", 0.5, 0.2495, 0], ["Mg", "2p", 0.5, 0.2472, 0.5], ["Mg", "2s", 0.5, 0, 0.2499], ["Mg", "2t", 0.5, 0.5, 0.2476], ["Mg", "4u", 0, 0.2499, 0.2502], ["Co", "1c", 0, 0, 0.5], ["Fe", "1g", 0, 0.5, 0.5], ["O", "1b", 0.5, 0, 0], ["O", "1d", 0.5, 0, 0.5], ["O", "1f", 0.5, 0.5, 0], ["O", "1h", 0.5, 0.5, 0.5], ["O", "2m", 0, 0.2496, 0], ["O", "2n", 0, 0.2467, 0.5], ["O", "2q", 0, 0, 0.2459], ["O", "2r", 0, 0.5, 0.244], ["O", "4v", 0.5, 0.2502, 0.2511]], "relaxed_in": "r²SCAN+U (U = 2.3 eV on Co and 2.5 eV on Fe)", "starting_structure": "a calculated one from the Materials Project"}, "values": {"filled_shells": {"Co 3d": {"electrons_per_atom": 7.2, "centre_eV": -3.38, "lower_mark_eV": -6.2, "upper_mark_eV": -1.1}, "Fe 3d": {"electrons_per_atom": 6.2, "centre_eV": -3.38, "lower_mark_eV": -6.2, "upper_mark_eV": -0.3}, "O 2p": {"electrons_per_atom": 5.5, "centre_eV": -3.9, "lower_mark_eV": -5.9, "upper_mark_eV": -2.4}}, "shares_within_0.3_eV_of_the_valence_band_top_percent": {"Fe 3d": 86, "O 2p": 12, "the rest": 1}, "shares_within_0.3_eV_of_the_conduction_band_bottom_percent": {"Co 3d": 93, "O 2p": 5, "the rest": 2}, "shares_of_the_highest_filled_state_percent": {"Fe 3d": 85, "O 2p": 13, "Co 3d": 1, "the rest": 1}, "shares_of_the_lowest_empty_state_percent": {"Co 3d": 93, "O 2p": 4, "the rest": 2}}, "ground_state": {"method": "r²SCAN+U", "program": "our DFT code", "energy_above_hull_meV_per_atom": 10, "magnetic_order": "antiferromagnetic"}, "notes_on_the_results": {"notes": ["The remaining notes are on the crystal's structure and ground state.", "The lowest calculated mixture of competing phases rests on the fitted energy of Co, with which that metal's compounds are usually off by 0.1 eV for each of its atoms, and seldom by over 0.3. Alloys and other metal-rich compounds of Co are left out in r²SCAN+U, and one of them might lower the mixture.", "The electrons with a U may settle in several states, and this is the lowest that a search found in this cell."]}, "run_times": {"this_property": ["Our DFT code, r²SCAN+U single point with density of states (64 atoms, 3×3×3 k-mesh, 7×7×7 k-mesh for the density of states, spin-polarised): 6.0 min on 16 vCPUs (AMD EPYC)."]}}